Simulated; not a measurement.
{"formula": "Si2TeSe3", "space_group": "Cm", "property": "lattice thermal conductivity", "of": {"temperature_K": 600}, "method": {"name": "the phonons' Boltzmann equation by relaxation times, with three-phonon and isotope scattering, and wave-like tunnelling between branches, on forces from r²SCAN+rVV10", "program": "The DFT code and phono3py 4.13, with our own scripts for the force constants", "known_error": "In our tests near 300 K, some in PBEsol, crystals that were too anharmonic for this method or had imaginary modes came out at 0.3 to 4 times the measured value."}, "notes": ["Te and Se are ordered here on sites with like surroundings, over which a real sample may mix them at random. The conductivity is the ordered model's. Scattering by disorder is left out, so the disordered alloy's may be several times lower, above all where it mixes unlike masses.", "An element's sites are numbered in the order in which the structure lists them.", "Wavevectors q are in the reciprocal axes of the conventional cell.", "The values leave out spin–orbit coupling.", "The remaining notes are on the crystal's structure and ground state.", "The gap in r²SCAN+rVV10 is typically 20 to 30% too narrow, by our tests."], "caution": "Some of these results are doubtful; see the notes after them.", "structure": {"cell": {"a": 11.356, "b": 5.985, "c": 6.254, "beta": 122.02}, "sites": [["Si", "4b", 0, 0.2455, 0], ["Te", "2a", 0.3642, 0, 0.6309], ["Se", "2a", 0.1269, 0, 0.9208], ["Se", "2a", 0.6197, 0, 0.3191], ["Se", "2a", 0.88, 0, 0.0957]], "relaxed_in": "r²SCAN+rVV10", "starting_structure": "a calculated one from the Open Quantum Materials Database"}, "values": {"conductivity_W_per_m_K": null}, "ground_state": {"method": "r²SCAN+rVV10", "program": "dft", "energy_above_hull_meV_per_atom": 31, "magnetic_order": "none"}, "notes_on_the_results": {"notes": ["The conductivity isn't settled, since the fitted force constants give imaginary phonons, among them a long sound wave of 2i cm⁻¹ at q = (1/5, 0, −1/7) (in the Brillouin zone of Cm), moving the atoms mostly along b, with 56% of its kinetic energy on Se (19% on Se2 and 19% on Se1), 30% on Te and 13% on Si, which may be the fit's error or a real instability.", "With the imaginary modes simply left out, phono3py gives 2.0 W/(m K) at 600 K, as a mean over directions, with principal values from 0.42 to 5.2. That is by relaxation times and tunnelling, and without four-phonon scattering. It may be far off, and counts as no value. In our test in DFT, five real crystals with modes of up to 110i cm⁻¹ came out at 0.3 to 1.9 times their measured conductivities.", "In its harmonic spectrum, by frozen waves, a mode at Γ or on the zone's boundary is too soft, beside the calculation's noise, to be sure of its frequency or that it's real."]}, "run_times": {"this_property": ["Drawing of randomly displaced supercells: 1 s on 4 vCPUs (AMD EPYC).", "r²SCAN+rVV10 single point, 126 runs: from 7 s (24 atoms, 12 k-points) to 19 s (30 atoms, 16 k-points) on 16 vCPUs (AMD EPYC), summing to 23 min.", "r²SCAN+rVV10 single point, 122 runs: from 14 s (18 atoms, 9 k-points) to 30 s (30 atoms, 6 k-points) on 4 vCPUs (AMD EPYC), summing to 41 min.", "r²SCAN DFPT permittivity and Born charges with their ground state (6 atoms, 96 k-points, further k-points of its own for the field's response): 24 s on 16 vCPUs (AMD EPYC).", "phono3py, harmonic phonons, after a fit of force constants to given forces (6 atoms, 2,002 q-points): 51 s on 16 vCPUs (Intel Xeon).", "phono3py, phonon Boltzmann transport by relaxation times with three-phonon scattering, after a fit of force constants to given forces (6 atoms, 2,002 q-points): 3.8 min on 16 vCPUs (Intel Xeon).", "Together these used 10 vCPU-hours."]}}